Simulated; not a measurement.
{"guest": "Pd", "face": "IrAl(110)", "about": "Pd in place of Ir, from the face inwards. That bears on whether it gathers at the face of a growing film of IrAl, or is buried in it. The face was cut from the crystal with a = 3.01 Å, with Al and Ir outermost.", "method": "Plane-wave PAW DFT in VASP 6.6.1, with its usual datasets at 450 eV. rev-vdW-DF2 made the structures, from the proposals of the learned potential PET-MAD. RPBE, BEEF-vdW and r²SCAN+rVV10 are single points on those, with all lengths scaled to each one's own lattice. The face is an ideal one, in a small cell with no other defect, and energies are electronic unless they say otherwise. The slab is Al24Ir24, 10.8 Å thick with its lowest 16 atoms held, in a cell of 0.51 nm² by 24.1 Å. Its k-mesh is 3×3 for structures and 5×5 for energies, which are extrapolated from a Gaussian smearing of 0.2 eV, and have a dipole correction. The slab's runs have no spin, and each state was tested for a magnet from one start in rev-vdW-DF2. Against rev-vdW-DF2's, lengths are +0.8% in RPBE, +0.5% in BEEF-vdW, -0.5% in r²SCAN+rVV10. The guest is counted from solid Pd, and the atom that it replaces from solid Ir, which needn't be in equilibrium with this compound.", "search": "One Ir atom was replaced in each of 3 of its planes. At each site, PET-MAD relaxed 32 starts up to 1.5 Å off the site, and DFT the lowest one or two that stayed within 2.4 Å of it and left the other atoms on theirs. Any structure in which whole planes of the film had slid was set aside, even if lower, since these values are for the unfaulted film. The guest may be lower between the atoms, on top of the face, or where a neighbour has filled the site, none of which is sought here, and nor is any barrier.", "known_errors": ["Our check against measurements, mostly quoted ones, had only lone atoms in pure metals, with no halogen and only two on a lattice site. It added the interstitials' zero-point energies. For the deepest H's energy against the enthalpy of solution in the bulk, in 14 cases (H), rev-vdW-DF2 was off by a mean 0.11 eV (24% of their mean size), and by 21% in the changes between them, which met our mark. The first figure is 42% in RPBE, 52% in BEEF-vdW and 23% in r²SCAN+rVV10. For the face's state against the deepest, beside the enthalpy of segregation, in 15 cases (C, S, Si and H), rev-vdW-DF2 was off by a mean 0.29 eV (23% of their mean size), and by 56% in the changes between them, which missed our mark. The first figure is 25% in RPBE, 25% in BEEF-vdW and 30% in r²SCAN+rVV10. Those on a lattice site were off by 0.70 eV (50%) and 0.75 eV (79%), against measurements that we had marked beforehand as weak.", "In random samples, the differences between a case's states and tops moved by a mean 0.01 eV (1% of their mean size) and at most 0.10 eV, in 174 cases, with two more k-points each way in rev-vdW-DF2. Lone atoms' formation energies then moved by a mean 0.01 eV (1% of their mean size) and at most 0.14 eV, in 171 cases. The Bader charges' grid wasn't tested.", "Our DFT code, a second code with its own datasets, differed on the energies between states and tops by a mean 0.02 eV (1% of their mean size) and at most 0.14 eV, in 122 cases, and in r²SCAN+rVV10 by a mean 0.02 eV (1% of their mean size) and at most 0.15 eV, in 122 cases. It didn't repeat the formation energies.", "On lattice sites, a larger slab moved those differences in rev-vdW-DF2 by a mean 0.11 eV (13% of their mean size) and at most 0.53 eV, in 18 cases, and the formation energies by a mean 0.09 eV (5% of their mean size) and at most 0.59 eV, in 20 cases.", "Between the atoms, a larger slab moved those differences in rev-vdW-DF2 by a mean 0.08 eV (4% of their mean size) and at most 0.37 eV, in 9 cases, and the formation energies by a mean 0.05 eV (4% of their mean size) and at most 0.20 eV, in 9 cases.", "With three times the starts, on the same potential, 1 of 119 states and 1 of 15 tops were new or over 0.05 eV lower."], "sites": [{"site_under_the_outermost_atoms_Å": 0.3, "the_guest_lies": "in the site", "formation_energy_eV": {"rev-vdW-DF2": -0.37, "RPBE": -0.31, "BEEF-vdW": -0.25, "r²SCAN+rVV10": -0.24, "range": "0.13 eV, 44% of their mean size", "signs": "agree"}, "energy_over_that_at_4.4_Å_eV": {"rev-vdW-DF2": -0.74, "RPBE": -0.71, "BEEF-vdW": -0.73, "r²SCAN+rVV10": -0.83, "range": "0.12 eV, 16% of their mean size", "signs": "agree"}, "in_rev-vdW-DF2": {"move_off_the_site_Å": 0.06, "height_over_the_clean_face's_outermost_atoms_Å": -0.19, "nearest_neighbours_Å": {"Al": [2.55, 2.55, 2.65, 2.65, 2.65, 2.65], "Ir": [2.97, 2.97, 3.0, 3.0]}, "bader_charge_e": -1.27, "largest_move_of_a_film_atom_Å": 0.05, "it_and_its_neighbours_Å": "Pd 0.00 0.00 -0.19; Al -1.23 0.87 -2.25; Al 1.23 -0.87 -2.25; Al -0.01 2.65 0.00; Al 2.50 0.88 0.00; Al -2.50 -0.88 0.00; Al 0.01 -2.65 0.00; Ir -2.43 1.72 -0.25; Ir 2.43 -1.72 -0.25; Ir -1.22 -1.72 -2.32; Ir 1.22 1.72 -2.32"}}, {"site_under_the_outermost_atoms_Å": 2.3, "the_guest_lies": "in the site", "formation_energy_eV": {"rev-vdW-DF2": 0.01, "RPBE": 0.06, "BEEF-vdW": 0.13, "r²SCAN+rVV10": 0.18, "range": "0.17 eV, of values near zero", "signs": "too near zero to tell"}, "energy_over_that_at_4.4_Å_eV": {"rev-vdW-DF2": -0.36, "RPBE": -0.34, "BEEF-vdW": -0.35, "r²SCAN+rVV10": -0.4, "range": "0.06 eV, 17% of their mean size", "signs": "agree"}, "in_rev-vdW-DF2": {"move_off_the_site_Å": 0.03, "height_over_the_clean_face's_outermost_atoms_Å": -2.31, "nearest_neighbours_Å": {"Al": [2.58, 2.58, 2.62, 2.62, 2.62, 2.62, 2.83, 2.83], "Ir": [2.97, 2.97, 2.98, 2.98, 2.99, 2.99]}, "bader_charge_e": -1.16, "largest_move_of_a_film_atom_Å": 0.08, "it_and_its_neighbours_Å": "Pd 0.00 0.00 -2.31; Al 1.23 -0.87 -4.40; Al -1.23 0.87 -4.40; Al 2.47 0.88 -2.23; Al -0.01 -2.62 -2.23; Al -2.47 -0.88 -2.23; Al 0.01 2.62 -2.23; Al 1.24 -0.88 0.08; Al -1.24 0.88 0.08; Ir -1.23 -1.74 -0.24; Ir 1.23 1.74 -0.24; Ir 2.44 -1.72 -2.33; Ir -2.44 1.72 -2.33; Ir 1.23 1.73 -4.41; Ir -1.23 -1.73 -4.42"}}, {"site_under_the_outermost_atoms_Å": 4.4, "the_guest_lies": "in the site", "formation_energy_eV": {"rev-vdW-DF2": 0.37, "RPBE": 0.41, "BEEF-vdW": 0.48, "r²SCAN+rVV10": 0.59, "range": "0.22 eV, 48% of their mean size", "signs": "agree"}, "in_rev-vdW-DF2": {"move_off_the_site_Å": 0.01, "height_over_the_clean_face's_outermost_atoms_Å": -4.41, "nearest_neighbours_Å": {"Al": [2.62, 2.62, 2.62, 2.62, 2.62, 2.62, 2.67, 2.67], "Ir": [2.97, 2.98, 2.99, 2.99, 2.99, 3.0]}, "bader_charge_e": -1.27, "largest_move_of_a_film_atom_Å": 0.04, "it_and_its_neighbours_Å": "Pd 0.00 0.00 -4.41; Al 0.00 2.62 -4.38; Al 2.47 0.88 -4.38; Al 1.23 -0.88 -6.56; Al -2.47 -0.88 -4.38; Al 0.00 -2.62 -4.38; Al -1.24 0.87 -6.56; Al -1.24 0.88 -2.22; Al 1.24 -0.87 -2.21; Ir -1.22 -1.73 -2.33; Ir 1.23 1.74 -2.33; Ir 1.22 1.73 -6.52; Ir -2.44 1.73 -4.42; Ir 2.44 -1.73 -4.42; Ir -1.23 -1.74 -6.52"}}], "run_times": ["rev-vdW-DF2 single points on a crystal at several volumes in VASP, 3 runs (1 to 2 atoms): 359 to 395 s each on 16 vCPUs (AMD EPYC).", "RPBE single points on a crystal at several volumes in VASP, 3 runs (1 to 2 atoms): 24 to 35 s each on 16 vCPUs (AMD EPYC).", "BEEF-vdW single points on a crystal at several volumes in VASP, 3 runs (1 to 2 atoms): 225 to 438 s each on 16 vCPUs (AMD EPYC, Intel Xeon).", "r²SCAN+rVV10 single points on a crystal at several volumes in VASP, 3 runs (1 to 2 atoms): 80 to 107 s each on 16 vCPUs (AMD EPYC).", "a search with the learned potential PET-MAD, 4 runs (48 atoms): 36 to 47 s each on 16 vCPUs (AMD EPYC).", "rev-vdW-DF2 relaxation of a slab in VASP, with the learned potential PET-MAD choosing the steps, 5 runs (48 atoms): 224 to 588 s each on 16 vCPUs (AMD EPYC, Intel Xeon).", "rev-vdW-DF2 single point on a slab in VASP, with Bader's charges by critic2, 4 runs (48 atoms): 340 to 435 s each on 16 vCPUs (AMD EPYC, Intel Xeon).", "RPBE, BEEF-vdW and r²SCAN+rVV10 single points on a slab in VASP, 4 runs (48 atoms): 1,112 to 1,588 s each on 16 vCPUs (AMD EPYC).", "rev-vdW-DF2 test for spin in VASP, 4 runs (48 atoms): 580 to 757 s each on 16 vCPUs (AMD EPYC, Intel Xeon)."]}